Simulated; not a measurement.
{"formula": "C5H5Br2N3", "space_group": "Pbcn", "property": "spin–orbit splittings at the band edges", "method": {"name": "r²SCAN with spin–orbit coupling", "program": "dft", "known_error": "In our tests on 11 semiconductors with no atom heavier than tellurium, r²SCAN's split-off energies were typically 5% under the measured ones (in Carrier and Wei, arXiv:cond-mat/0403409), while its gaps are usually too narrow, and its spin splittings have had only one test against measurement (Sakano et al., arXiv:1205.3005)."}, "notes": ["The bands, and so the gap, were made self-consistent with spin–orbit coupling, with no atom moved.", "The crystal has an inversion, which with time reversal keeps every level twofold, so no band's spins are split.", "Coordinates of k are in the reciprocal axes of the conventional cell.", "The remaining notes are on the crystal's structure and ground state.", "In a crystal of molecules, the gap in r²SCAN+rVV10 was typically 35 to 45% narrower than by G₀W₀ in our tests."], "values": {"r²SCAN_gap_without_the_coupling_eV": 2.9, "r²SCAN_gap_with_the_coupling_eV": 2.9, "valence_top_at": "near k = (0, 0, 0.25)", "conduction_bottom_at": "near k = (0, 0, 0.46)", "valence_spin_splitting_meV": 0, "valence_spin_splitting_coefficient_α_eV_Å": 0, "conduction_spin_splitting_meV": 0, "conduction_spin_splitting_coefficient_α_eV_Å": 0}, "structure": {"cell": {"a": 12.134, "b": 11.79, "c": 4.843}, "sites": [["C", "4c", 0, 0.1524, 0.25], ["C", "8d", 0.0662, 0.3306, 0.0746], ["C", "8d", 0.0706, 0.2118, 0.0787], ["H", "4c", 0, 0.0606, 0.25], ["H", "8d", 0.0969, 0.4734, 0.8601], ["H", "8d", 0.1696, 0.3571, 0.7497], ["N", "4c", 0, 0.3867, 0.25], ["N", "8d", 0.1295, 0.3961, 0.9059], ["Br", "8d", 0.1696, 0.1339, 0.8417]], "relaxed_in": "r²SCAN+rVV10", "starting_structure": "a measured one from the Crystallography Open Database"}, "ground_state": {"method": "r²SCAN+rVV10", "program": "dft", "energy_above_hull_meV_per_atom": 231, "magnetic_order": "none"}, "notes_on_the_results": {"notes": ["Without the coupling, neither edge is a threefold level that lies clear of the other bands, so no split-off energy is given."]}, "run_times": {"this_property": ["r²SCAN single point (60 atoms, 12 k-points): 26 s on 4 vCPUs (Intel Xeon).", "r²SCAN single point (60 atoms, 72 k-points): 30 s on 16 vCPUs (Intel Xeon).", "r²SCAN single point with band energies, 3 runs (60 atoms, 12 k-points): from 10 s (bands at 22 k-points) to 15 s (bands at 52 k-points) on 16 vCPUs, summing to 38 s.", "r²SCAN+SOC single point with band energies (60 atoms, 12 k-points, with a search for the band edges over many further k-points): 44 s on 16 vCPUs (Intel Xeon).", "Together these used 32 vCPU-minutes."]}}